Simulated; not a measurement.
{"formula": "Mg2CdZn2S5", "space_group": "I-4m2", "property": "spin–orbit splittings at the band edges", "method": {"name": "r²SCAN with spin–orbit coupling", "program": "dft", "known_error": "In our tests on 11 semiconductors with no atom heavier than tellurium, r²SCAN's split-off energies were typically 5% under the measured ones (in Carrier and Wei, arXiv:cond-mat/0403409), while its gaps are usually too narrow, and its spin splittings have had only one test against measurement (Sakano et al., arXiv:1205.3005)."}, "notes": ["The bands, and so the gap, were made self-consistent with spin–orbit coupling, with no atom moved.", "The remaining notes are on the crystal's structure and ground state.", "The gap in r²SCAN is typically 20 to 30% too narrow, by our tests."], "values": {"r²SCAN_gap_without_the_coupling_eV": 2.81, "r²SCAN_gap_with_the_coupling_eV": 2.79, "valence_top_at": "Γ", "conduction_bottom_at": "Γ", "valence_split_off_energy_eV": 0.062, "valence_spin_splitting_meV": 0, "valence_spin_splitting_coefficient_α_eV_Å": "under 0.05", "conduction_spin_splitting_meV": 0, "conduction_spin_splitting_coefficient_α_eV_Å": "under 0.05"}, "structure": {"cell": {"a": 3.944, "c": 28.142}, "sites": [["Mg", "4e", 0, 0, 0.393], ["Cd", "2a", 0, 0, 0], ["Zn", "4e", 0, 0, 0.2041], ["S", "2c", 0, 0.5, 0.25], ["S", "4f", 0, 0.5, 0.0562], ["S", "4f", 0, 0.5, 0.6581]], "relaxed_in": "r²SCAN", "starting_structure": "a calculated one, made by putting other elements into a structure from the Materials Project or the Crystallography Open Database and relaxing it with the learned potential PET-OMat"}, "ground_state": {"method": "r²SCAN", "program": "dft", "energy_above_hull_meV_per_atom": 26, "magnetic_order": "none"}, "notes_on_the_results": {"notes": ["Without the coupling, the valence edge at Γ has three levels within 44 meV. With it, the second pair of levels there lies 20 meV lower than the first, and the third 84 meV lower. That fits one threefold level which the crystal field has split, with a split-off energy of 62 meV, though the levels' orbitals weren't examined.", "Without the coupling, the conduction edge isn't a threefold level that lies clear of the other bands, so it gets no split-off energy.", "Spins at the valence edge: the band's two branches lie within 1 meV of each other. Near Γ they have no splitting that is linear in k, or one with a coefficient under 0.05 eV Å.", "Spins at the conduction edge: the band's two branches lie within 1 meV of each other. Near Γ they have no splitting that is linear in k, or one with a coefficient under 0.05 eV Å."]}, "run_times": {"this_property": ["r²SCAN+SOC single point with band energies (10 atoms, 49 k-points, with a search for the band edges): 90 s on 16 vCPUs (Intel Xeon)."]}}